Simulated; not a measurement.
{"formula": "KSbO2", "space_group": "C2/c", "property": "Seebeck coefficient against doping and temperature", "of": {"carriers": "electrons"}, "method": {"name": "Boltzmann equation at a constant relaxation time, on r²SCAN's bands with spin–orbit coupling", "program": "The DFT code and BoltzTraP2 26.3.1", "known_error": "In our only tests with gaps over 1 eV in r²SCAN, on three oxides and TiCoSb, whose gaps reach 2.2 eV, it fell short of all 14 measured coefficients, typically by a third."}, "notes": ["BoltzTraP2 interpolated the bands from 300 k-points that symmetry leaves distinct, and misses further points near the edges by about 1 meV.", "Each mass is that of one parabolic band with as many electrons and the same conductivity or Seebeck coefficient.", "The values without an axis are for grains of all orientations side by side. In so low a symmetry the axes are the conductivity's principal ones, which are found anew at each doping and temperature.", "While one sign of carrier conducts, the coefficient depends on how the relaxation time changes with energy, and not on its length. The second set of values has scattering in proportion to the density of states, which in doped crystals missed measurements by more, nearly always falling short, and sometimes had the wrong sign.", "The highest power factor is sought among the dopings of 10¹⁷ to 10²¹ per cm³ that give the coefficient the carriers' own sign, and leave the Fermi level within 0.5 eV of the gap.", "Doping only moves the Fermi level in the static crystal's bands, which is crude at 10²¹ per cm³. Phonon drag and polarons are left out, and whether the crystal can be so doped or so heated isn't calculated.", "The remaining notes are on the crystal's structure and ground state.", "The gap in r²SCAN is typically 20 to 30% too narrow, by our tests."], "caution": "Some of these results are doubtful; see the notes after them.", "values": {"net_doping_per_cm3": [1e+18, 1e+19, 1e+20, 1e+21], "seebeck_coefficient_microvolt_per_K": {"300 K": [-441, -247, -87, null], "600 K": [-530, -333, -151, -41], "900 K": [-582, -385, -196, -61]}, "seebeck_coefficient_with_scattering_by_density_of_states_microvolt_per_K": {"300 K": [-393, -204, -60, null], "600 K": [-483, -287, -112, -15], "900 K": [-533, -336, -151, -24]}, "seebeck_coefficient_by_axis_microvolt_per_K": {"best conducting": {"300 K": [-439, -246, -86, null], "600 K": [-527, -330, -148, -38], "900 K": [-579, -381, -192, -57]}, "second": {"300 K": [-440, -246, -86, null], "600 K": [-528, -332, -150, -40], "900 K": [-581, -383, -194, -60]}, "third": {"300 K": [-445, -252, -91, null], "600 K": [-536, -340, -157, -44], "900 K": [-590, -393, -203, -66]}}, "conductivity_over_relaxation_time_1e18_per_ohm_m_s": {"300 K": [0.043, 0.43, 4.2, null], "600 K": [0.042, 0.42, 4.1, 35], "900 K": [0.041, 0.41, 4.0, 34]}, "conductivity_over_relaxation_time_by_axis_1e18_per_ohm_m_s": {"best conducting": {"300 K": [0.052, 0.52, 5.0, null], "600 K": [0.05, 0.5, 4.9, 38], "900 K": [0.048, 0.48, 4.7, 38]}, "second": {"300 K": [0.048, 0.48, 4.7, null], "600 K": [0.047, 0.47, 4.6, 38], "900 K": [0.045, 0.45, 4.4, 37]}, "third": {"300 K": [0.029, 0.29, 3.0, null], "600 K": [0.03, 0.3, 3.0, 29], "900 K": [0.03, 0.3, 3.0, 28]}}, "fermi_level_above_the_conduction_band_bottom_eV": {"300 K": [-0.07, 0.0, 0.11, null], "600 K": [-0.19, -0.07, 0.09, 0.5], "900 K": [-0.33, -0.15, 0.06, 0.49]}, "conductivity_mass_in_electron_masses": {"300 K": [0.65, 0.65, 0.67, null], "600 K": [0.67, 0.67, 0.68, 0.81], "900 K": [0.68, 0.69, 0.7, 0.82]}, "seebeck_mass_in_electron_masses": {"300 K": [0.66, 0.66, 0.66, null], "600 K": [0.66, 0.66, 0.66, 0.68], "900 K": [0.66, 0.66, 0.66, 0.69]}, "highest_power_factor_over_relaxation_time_1e10_W_per_m_K2_s": {"300 K": 3.5, "600 K": 9.5, "900 K": 17}, "doping_at_that_power_factor_per_cm3": {"300 K": 5e+19, "600 K": 1e+20, "900 K": 2e+20}, "seebeck_coefficient_at_that_power_factor_microvolt_per_K": {"300 K": -132, "600 K": -138, "900 K": -138}, "gap_of_these_bands_eV": 2.29}, "structure": {"cell": {"a": 7.879, "b": 8.325, "c": 5.598, "beta": 124.81}, "sites": [["K", "4e", 0, 0.1345, 0.25], ["Sb", "4e", 0, 0.5978, 0.25], ["O", "8f", 0.1811, 0.4488, 0.219]], "relaxed_in": "r²SCAN", "starting_structure": "a calculated one from the Materials Project"}, "ground_state": {"method": "r²SCAN", "program": "dft", "energy_above_hull_meV_per_atom": 0, "magnetic_order": "none"}, "notes_on_the_results": {"notes": ["The bands have a gap of 2.29 eV, against a gap of 2.30 eV without spin–orbit coupling.", "Within 0.3 eV of their bottom, the conduction bands have minima at the zone-boundary point k = (0, 1, 0) (one valley). Here k is in the reciprocal axes of the conventional cell. Valleys with a barrier of under 15 meV between them count as one.", "A null Seebeck coefficient at one doping is where the Fermi level would lie over 0.5 eV beyond the gap, which wasn't calculated.", "The remaining notes are on the crystal's structure and ground state.", "Learned potentials relaxed some other structures of this formula and put them higher, and DFT didn't calculate them, so one may still be lower."]}, "run_times": {"this_property": ["r²SCAN+SOC single point with band energies, 3 runs (8 atoms, 60 k-points): from 9 s (bands at 35 k-points) to 23 s (bands at 221 k-points) on 16 vCPUs (AMD EPYC), summing to 44 s.", "BoltzTraP2, band interpolation and Boltzmann transport (8 atoms, 3 bands, 300 irreducible k-points): 5 s on 4 vCPUs (AMD EPYC).", "BoltzTraP2, band interpolation and search for valleys (8 atoms, 3 bands, 300 irreducible k-points): 3 s on 4 vCPUs (AMD EPYC).", "Together these used 12 vCPU-minutes."]}}